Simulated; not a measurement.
{"formula": "W2RuB2", "space_group": "P4/mnc", "property": "electric field gradients and quadrupole couplings", "method": {"name": "r²SCAN", "program": "dft", "known_error": "In our tests on 74 crystals, 83 quadrupole couplings of various elements lay typically 10% from the measured ones, and within 25% four times in five, though small ones can be far off."}, "notes": ["The gradients are for atoms at rest. Vzz is the tensor's principal value of largest size. A coupling is the size of eQVzz/h, for the isotope's tabulated quadrupole moment Q (Stone, IAEA, INDC(NDS)-0833, 2021).", "Spin–orbit coupling is left out, which can move the gradients at and beside W. In our tests it moved some heavy elements' by next to nothing, and Bi's in Bi₂Se₃ by over half.", "We haven't compared a gradient at W with measurement, so the known error doesn't cover it."], "caution": "Some of these results are doubtful; see the notes after them.", "values": {"sites": {"W": {"Vzz_1e21_V_per_m2": -7.84, "asymmetry": 0.43}, "Ru": {"Vzz_1e21_V_per_m2": -0.31, "asymmetry": 0.0, "isotope": "101Ru", "quadrupole_coupling_size_MHz": 3.45, "highest_NQR_line_MHz": 1.03}, "B": {"Vzz_1e21_V_per_m2": -0.55, "asymmetry": 0.13, "Vzz_axis": "at 90° to its shortest bond (to B)", "isotope": "11B", "quadrupole_coupling_size_MHz": 0.54, "highest_NQR_line_MHz": 0.271}}}, "structure": {"cell": {"a": 5.864, "c": 6.427}, "sites": [["W", "8h", 0.1572, 0.3081, 0], ["Ru", "4e", 0, 0, 0.2895], ["B", "8g", 0.1128, 0.6128, 0.25]], "relaxed_in": "r²SCAN", "starting_structure": "a calculated one from the Open Quantum Materials Database"}, "ground_state": {"method": "r²SCAN", "program": "dft", "energy_above_hull_meV_per_atom": 5, "magnetic_order": "none"}, "notes_on_the_results": {"notes": ["Among the atoms of B, Vzz lies along 4 different directions.", "By Löwdin's projections, B's p orbital along the axis of Vzz holds 0.96 electrons, and the two across it 0.88 each on average. These counts move charge from anions to cations, so they compare only between sites with like neighbours, and to about 0.03 electron. In our tests an imbalance of under 0.2 electron followed the gradient poorly.", "At W and Ru, a coarser mesh of k-points may change the gradient by up to a quarter, or by 0.04 × 10²¹ V/m² where it is small.", "The remaining notes are on the crystal's structure and ground state.", "The crystal lies 5 meV per atom above another structure of this formula, one built by analogy with a form of Mo₂RuB₂, in space group Pnnm."]}, "run_times": {"this_property": ["r²SCAN single point with electric field gradients, 2 runs (20 atoms): 4 s (392 k-points) and 6 s (864 k-points) on 16 vCPUs (AMD EPYC).", "r²SCAN single point (20 atoms, 392 k-points): 6 s on 16 vCPUs (AMD EPYC).", "Together these used 4.3 vCPU-minutes."]}}